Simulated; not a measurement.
{"formula": "SrNiN3", "space_group": "C2/m", "property": "elastic stiffness", "method": {"name": "r²SCAN, from the stresses under strains of about 1% with the atoms relaxed, at 0 K", "program": "dft", "known_error": "In our tests of r²SCAN on semiconductors and insulators without moments, the bulk modulus was typically 6% from the measured one (167 crystals), and the shear modulus 4%, mostly too high (57)."}, "notes": ["The constants are the independent ones, in Voigt's notation, with x along a and y in the plane of a and b.", "The first three moduli are a polycrystal's, as Hill's means of Reuss's and Voigt's bounds, and they give the sound speeds and the Debye temperature. The hydrostatic bulk modulus is a single crystal's, in the limit of zero pressure. The minimum conductivity is Cahill's estimate of what vibrations alone would carry in the same solid fully disordered, at high temperature, and isn't the crystal's.", "An elastically stable crystal can still have unstable vibrations."], "caution": "Some of these results are doubtful; see the notes after them.", "structure": {"cell": {"a": 11.387, "b": 4.079, "c": 7.509, "beta": 103.59}, "sites": [["Sr", "4i", 0.1753, 0, 0.3049], ["Ni", "4i", 0.4617, 0, 0.3515], ["N", "4i", 0.3531, 0, 0.9717], ["N", "4i", 0.375, 0, 0.5314], ["N", "4i", 0.3955, 0, 0.1268]], "relaxed_in": "r²SCAN", "starting_structure": "a calculated one from the Alexandria database"}, "values": {"bulk_modulus_GPa": 44.7, "shear_modulus_GPa": 14.4, "young_modulus_GPa": 39.1, "poisson_ratio": 0.35, "elastically_stable": true, "elastic_constants_GPa": {"C11": 102, "C12": 27.8, "C13": 21.7, "C22": 51.5, "C23": 28.1, "C33": 115, "C44": 8.7, "C55": 7.2, "C66": 9.3, "C15": 4.2, "C25": -1.6, "C35": -2.2, "C46": 0.4}, "density_g_per_cm3": 3.69, "hydrostatic_bulk_modulus_GPa": 42.3, "bulk_modulus_bounds_GPa": [42.3, 47.1], "shear_modulus_bounds_GPa": [11.1, 17.8], "universal_anisotropy_index": 3.1, "bulk_over_shear_modulus": 3.1, "young_moduli_along_x_y_z_GPa": [82.9, 38.8, 99.1], "linear_compressibilities_along_x_y_z_per_TPa": [4.87, 14.5, 4.25], "longitudinal_sound_speed_km_per_s": 4.16, "transverse_sound_speed_km_per_s": 1.98, "mean_sound_speed_km_per_s": 2.22, "debye_temperature_K": 258, "minimum_lattice_thermal_conductivity_W_per_m_K": 0.68}, "ground_state": {"method": "r²SCAN", "program": "dft", "energy_above_hull_meV_per_atom": 58, "magnetic_order": "none"}, "notes_on_the_results": {"notes": ["The crystal is so anisotropic that its polycrystal's shear modulus, and what follows from that, is only a rough guide.", "The remaining notes are on the crystal's structure and ground state.", "At its size, the gap in r²SCAN is typically 20 to 40% too narrow, by our tests, and can be under half the real one."]}, "run_times": {"this_property": ["r²SCAN relaxation in a fixed cell for the elastic constants, 9 runs (10 atoms, 300 k-points): from 11 s (3 steps) to 44 s (6 steps) on 16 vCPUs, summing to 4.0 min.", "r²SCAN single point for the elastic constants (10 atoms, 300 k-points): 20 s on 4 vCPUs (AMD EPYC).", "Together these used 66 vCPU-minutes."]}}